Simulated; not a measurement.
{"formula": "Ba2AuSb3", "space_group": "Fmmm", "property": "Mössbauer parameters", "of": {"nucleus": "121Sb"}, "method": {"name": "r²SCAN+rVV10", "program": "dft", "known_error": "In our tests its isomer shifts missed 16 measured ones by 0.5 mm/s on average, and its quadrupole couplings missed 83 measured ones of various elements, three of them Sb's, by 10% in the median."}, "notes": ["The parameters are for atoms at rest. Velocities are for the γ ray of 37.13 keV. The coupling is eQVzz, for the ground level's tabulated quadrupole moment Q of −543 mb (Stone, IAEA, INDC(NDS)-0833, 2021). A site's number counts its element's sites in the structure's order.", "The isomer shift is against InSb, from the density at the nucleus by a straight line that is fitted to the measured shifts of 16 sites. In our tests that line put InSb itself at +0.47 mm/s, and not at zero. How well it ranks similar crystals hasn't been tested.", "Spin–orbit coupling is left out, which can move the gradients at and beside Au and Sb. In our tests it moved some heavy elements' by next to nothing, and Bi's in Bi₂Se₃ by over half."], "values": {"sites": {"Sb1": {"isomer_shift_mm_per_s": -1.06, "quadrupole_coupling_mm_per_s": -19.07, "Vzz_1e21_V_per_m2": 43.5, "asymmetry": 0.62, "Vzz_axis": "along b"}, "Sb2": {"isomer_shift_mm_per_s": -0.43, "quadrupole_coupling_mm_per_s": 15.32, "Vzz_1e21_V_per_m2": -34.9, "asymmetry": 0.58, "Vzz_axis": "along a"}}, "mean_isomer_shift_mm_per_s": -0.64}, "structure": {"cell": {"a": 9.617, "b": 10.39, "c": 16.215}, "sites": [["Ba", "8f", 0.25, 0.25, 0.25], ["Ba", "8g", 0.2418, 0, 0], ["Au", "8i", 0, 0, 0.3253], ["Sb", "8i", 0, 0, 0.1614], ["Sb", "16m", 0, 0.2204, 0.4114]], "relaxed_in": "r²SCAN+rVV10", "starting_structure": "a calculated one from the Alexandria database"}, "ground_state": {"method": "r²SCAN+rVV10", "program": "dft", "energy_above_hull_meV_per_atom": 87, "magnetic_order": "none"}, "notes_on_the_results": {"notes": ["By Löwdin's projections, Sb1's valence shell holds 1.66 s and 3.61 p electrons, of which the p orbital along the axis of Vzz holds 0.90 electrons, and the two across it 1.36 each on average; Sb2's valence shell holds 1.62 s and 3.58 p electrons, of which the p orbital along the axis of Vzz holds 1.44 electrons, and the two across it 1.07 each on average. These counts move charge from anions to cations, so they compare only between sites with like neighbours, and to about 0.03 electron. In our tests such counts followed large changes of a gradient, but not always those of about 10%. In a few test crystals an s electron was worth about −19 mm/s of shift, and a p electron +1."]}, "run_times": {"this_property": ["r²SCAN+rVV10 single point with electric field gradients, 2 runs (12 atoms): 8 s (200 k-points) and 19 s (480 k-points) on 16 vCPUs (AMD EPYC).", "r²SCAN+rVV10 single point (12 atoms, 200 k-points): 23 s on 16 vCPUs (Intel Xeon).", "Together these used 13 vCPU-minutes."]}}